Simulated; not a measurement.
{"formula": "Mn2NiSi", "space_group": "F-43m", "property": "optical response and colour of a metal", "method": {"name": "r²SCAN", "program": "dft", "known_error": "In our tests on 21 metals, its reflectance near 633 nm missed the measured one by 4 percentage points in the median, but by 19 to 28 in copper, TiN and AuAl₂, and in an earlier test by 38 in VN."}, "notes": ["The spectrum is that of independent particles, without local fields or spin–orbit coupling. The free electrons' damping isn't calculated, but taken as 0.1 eV. The transitions between bands are smeared by 0.1 eV, and their lifetimes, which would smooth peaks and dips, are left out.", "A reflectance is a flat surface's at normal incidence, and the colour is that of its mirror reflection in daylight. They and ε are means over polarisations. The film is free-standing and has that mean ε, and the sunlight is AM1.5G. The sphere is far smaller than the wavelength, and a value for a range is a mean over photon energy. The dip is the lowest clear local minimum from 390 to 750 nm, and its place is only rough.", "These are the figures of the magnetic order that is given, and can change much with that order. The plasma energy and colour can be far off if the moments are false.", "The lowest plasmon is taken as the first energy at which ε₁ rises through zero with an ε₂ under 2, or under 5 if that zero is sharp. The strongest peak of energy loss can lie far higher. Over 8 eV ε₁ often grazes zero, so the plasmon can be many eV wide, and another zero could have counted. Its energy hasn't been tested against measurement.", "The remaining notes are on the crystal's structure and ground state.", "r²SCAN can give a metal moments that are too large, or that the real one lacks, and can choose the wrong order.", "r²SCAN's large moments on Mn made several metals' volumes over 5% too large in our tests."], "caution": "The crystal's structure or ground state is in some doubt; see the notes after the results.", "structure": {"cell": {"a": 5.769}, "sites": [["Mn", "4a", 0, 0, 0], ["Mn", "4c", 0.25, 0.25, 0.25], ["Ni", "4b", 0.5, 0.5, 0.5], ["Si", "4d", 0.75, 0.75, 0.75]], "relaxed_in": "r²SCAN", "starting_structure": "a calculated one from the Materials Project"}, "values": {"unscreened_plasma_energy_of_free_electrons_eV": 3.64, "lowest_plasmon_eV": 17.75, "interband_onset_eV": null, "reflectance_percent": {"450 nm": 48, "550 nm": 45, "633 nm": 41, "650 nm": 41}, "permittivity_at_633_nm": {"ε1": 7.3, "ε2": 13}, "dip_in_reflectance": {"wavelength_nm": 630, "reflectance_percent": 41}, "interband_ε2": {"0.5 eV": 32, "0.75 eV": 30, "1 eV": 29, "1.25 eV": 27, "1.5 eV": 17, "2 eV": 13, "3 eV": 15, "5 eV": 11}, "colour_CIELAB": {"L*": 72, "a*": -2, "b*": -3, "C*": 4}, "sunlight_absorbed_by_an_opaque_piece_percent": 50, "daylight_through_a_10_nm_film_percent": 28, "absorption_of_a_small_sphere_in_water_um2_per_um3": {"400 to 700 nm": 12, "700 to 1350 nm": 6.4}, "mean_interband_ε2_from_800_to_2500_nm": 27}, "ground_state": {"method": "r²SCAN", "program": "dft", "energy_above_hull_meV_per_atom": 124, "magnetic_order": "ferrimagnetic"}, "notes_on_the_results": {"notes": ["The mean ε₁ first rises through zero at 0.75 eV, but with an ε₂ of 33 that is too damped to count as a plasmon. The lowest zero that is sharp, or has little loss, is the plasmon at 17.75 eV.", "Up to 8 eV, the mean ε₂ of the transitions between bands has local peaks of 35 at 0.6 eV and 19 at 2.8 eV. It is already over 1 at 0.3 eV, the lowest energy that is looked at, so no onset is given. A clear window, in which it stays under 1 just above the plasmon, is looked for only where the plasmon lies under 5 eV.", "The absorption of a small sphere of it in water has no strong, clear peak between 0.5 and 5 eV, but rises to 45 μm² per μm³ by 5 eV. The sphere's plasmon needs ε₁ near −3.5 and a small ε₂.", "The remaining notes are on the crystal's structure and ground state.", "Learned potentials relaxed some other structures of this formula and put them higher, and DFT didn't calculate them, so one may still be lower."]}, "run_times": {"this_property": ["r²SCAN single point with independent-particle optics (4 atoms, 6,912 k-points, 59 bands, k·p interpolation between the k-points, spin-polarised): 2.4 min on 4 vCPUs (Intel Xeon)."]}}